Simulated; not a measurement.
{"formula": "CoPt3Cu2", "space_group": "Cmmm", "property": "altermagnetism and spin splitting", "method": {"name": "r²SCAN", "program": "dft", "known_error": "Its classing of a given order agreed with a second analysis for all 137 antiferromagnets in our tests, so it is as sure as the calculated order and structure."}, "notes": ["The values leave out spin–orbit coupling.", "The remaining notes are on the crystal's structure and ground state.", "r²SCAN puts the magnetic metals Cr, Fe and Co too low in energy beside many of their compounds, so one that has been made can seem unstable, most of all where that element is among its competing phases.", "r²SCAN can give a metal moments that are too large, or that the real one lacks, and can choose the wrong order."], "structure": {"cell": {"a": 3.856, "b": 11.589, "c": 7.248}, "sites": [["Co", "4i", 0, 0.1682, 0], ["Pt", "4k", 0, 0, 0.2491], ["Pt", "8n", 0, 0.3334, 0.2473], ["Cu", "2b", 0.5, 0, 0], ["Cu", "2c", 0.5, 0, 0.5], ["Cu", "4j", 0, 0.1674, 0.5]], "relaxed_in": "r²SCAN", "starting_structure": "a calculated one from the Alexandria database"}, "values": {"is_altermagnet": false, "largest_spin_moment_within_a_sphere_μB": 2.24}, "ground_state": {"method": "r²SCAN", "program": "dft", "energy_above_hull_meV_per_atom": 15, "magnetic_order": "antiferromagnetic"}, "notes_on_the_results": {"notes": ["In the calculated order, spins are parallel out to 3.86 Å, and opposed in all of the Co–Co pairs at 3.90 Å and in all at 5.48 Å. The real crystal's pattern can be another.", "It isn't an altermagnet, since a translation takes one spin's atoms to the other's, which makes the two spins' bands the same at every k-point. None of the orders that were searched is one."]}}